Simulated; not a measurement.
{"formula": "MgZnMo2N4", "space_group": "P-3m1", "property": "band gap", "method": {"name": "HSE06, without phonons or spin–orbit coupling, but for the values that name the coupling", "program": "dft", "known_error": "In our tests on 150 semiconductors to which it gave 1 to 4 eV, HSE06 missed the measured gap by 0.3 eV on average, and was up to about 1 eV too narrow in ionic ones."}, "notes": ["HSE06's band edges were sought on its k-mesh, at points where the ground state's bands lie at or near their edges, and where its own levels pointed to a narrower gap. So a place that symmetry doesn't fix is usually taken from those bands, and is only rough.", "Coordinates of k are in the reciprocal axes of the conventional cell."], "values": {"band_gap_eV": 1.39, "gap_type": "indirect", "valence_top_at": "Γ", "conduction_bottom_at": "near k = (0.15, 0.15, 0)", "least_direct_gap_eV": 2.6, "least_direct_gap_at": "near k = (0, 0.13, 0.07)", "band_gap_with_spin_orbit_eV": 1.39}, "structure": {"cell": {"a": 2.899, "c": 10.825}, "sites": [["Mg", "1a", 0, 0, 0], ["Zn", "1b", 0, 0, 0.5], ["Mo", "2c", 0, 0, 0.2503], ["N", "2d", "1/3", "2/3", 0.1295], ["N", "2d", "1/3", "2/3", 0.3697]], "relaxed_in": "r²SCAN", "starting_structure": "a calculated one from the Open Quantum Materials Database"}, "ground_state": {"method": "r²SCAN", "program": "dft", "energy_above_hull_meV_per_atom": 60, "band_gap_eV": 0.9, "magnetic_order": "none"}, "notes_on_the_results": {"notes": ["Spin–orbit coupling doesn't change the gap in r²SCAN on this structure, and so is taken not to change HSE06's."]}, "run_times": {"this_property": ["HSE06 single point with band energies (8 atoms, 225 k-points, bands at 5 k-points): 17 s on 16 vCPUs (Intel Xeon).", "HSE06 single point (8 atoms, 225 k-points): 16 s on 16 vCPUs (Intel Xeon).", "r²SCAN+SOC single point with band energies (8 atoms, 225 k-points, with a search for the band edges over many further k-points): 8 s on 16 vCPUs (Intel Xeon).", "Together these used 11 vCPU-minutes.", "Of these, the runs added for a study of the band edges with spin–orbit coupling (methods run: r²SCAN+SOC) used 2.1 vCPU-minutes.", "A calculation may also rest on runs that weren't added for it."]}}